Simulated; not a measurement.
{"formula": "MgPd7Se2", "space_group": "I4/mmm", "property": "Bader charges", "method": {"name": "r²SCAN, with Bader's analysis of the density", "program": "our DFT code", "known_error": "In our tests on over 100 crystals, our DFT code's and VASP's mean charges of an element differed by 0.01 e in the median, and by about 0.3 e at most, in perchlorates, where our DFT code's match a calculation with all the electrons."}, "notes": ["Sites are numbered by element in the order of the structure's list, and are given only where an element's atoms differ by 0.05 e or more.", "A Bader charge is not an oxidation state: in a salt it's usually smaller, and in an alloy it also counts how the atoms share the space.", "Our own script averages the atoms' charges, and gives any maximum of the density on a bond between two like atoms of a non-metal or metalloid to those atoms.", "Electrons between the atoms, as in an electride, count as an atom's unless the density has a maximum there."], "values": {"mean_charges_e": {"Mg": 1.62, "Pd": -0.19, "Se": -0.16}, "charges_of_unlike_sites_e": {"Pd1": -0.52, "Pd2": 0.09, "Pd3": -0.24}, "mean_basin_volumes_Å3": {"Mg": 5.5, "Pd": 18.1, "Se": 16.9}}, "structure": {"cell": {"a": 4.007, "c": 20.647}, "sites": [["Mg", "2a", 0, 0, 0], ["Pd", "2b", 0, 0, 0.5], ["Pd", "4d", 0, 0.5, 0.25], ["Pd", "8g", 0, 0.5, 0.094], ["Se", "4e", 0, 0, 0.3315]], "relaxed_in": "r²SCAN", "starting_structure": "a calculated one from the Alexandria database"}, "ground_state": {"method": "r²SCAN", "program": "our DFT code", "energy_above_hull_meV_per_atom": 68, "magnetic_order": "none"}, "run_times": {"this_property": ["Our DFT code, r²SCAN single point with Bader charges (10 atoms, 576 k-points): 49 s on 4 vCPUs (Intel Xeon)."]}}